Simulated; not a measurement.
{"property": "core-level binding energies and their shifts (XPS)", "surface": "α-cristobalite SiO₂(101) with 4.9 Si–H per nm²", "species": "AcOH (acetic acid), after a reaction on the surface. It has become C2H5O2 (with H from the slab, bonded to the surface's Si). Within the slab 1 Si–H bond opened.", "structure_from": "r²SCAN+rVV10 in our DFT code relaxed it, after a search with a learned potential. That search was for the whole adsorbate and met this product on the way, so other products may lie lower, and the barrier to it wasn't calculated. In that functional it lies at -1.53 eV from the clean slab and the free adsorbate.", "series": ["Core levels of the products of the adsorption of AcOH on α-cristobalite SiO₂(101), changing how the surface is ended"], "slab": "The slab was cut from the bulk crystal, with two sheets of tetrahedra. Its lowest layers are held at the bulk's places, and their cut bonds are capped with H. Its top was annealed with the learned potential PET-MAD-S 1.6, and r²SCAN+rVV10 then chose among several forms. Here its cell has 58 O, 32 Si, 20 H and 2 C in all, on 1.63 nm², which makes 0.61 of the added species per nm².", "definition": "A binding energy is the energy that takes one electron out of that atom's core shell, with the other electrons relaxed and the nuclei held, as in the main line of an X-ray photoelectron spectrum (XPS). It counts from the clean face's vacuum level, with the substrate's own lines held where they are on the clean face, as spectra are aligned in practice. A measured spectrum counts from the sample's Fermi level, and so lies several eV lower, so it's the distances between the lines here, the substrate's included, that compare with one. A shift is this line less the other, so that a positive one is a higher binding energy. Its initial-state part is the change in the depth of the shell's Kohn–Sham level without a hole, and its final-state part is the rest, which is negative where the hole is better screened. Satellites, multiplets and vibrations are left out.", "method": "Plane-wave PAW DFT in VASP 6.6.1, in r²SCAN, HSE06 and PBEsol, all on that one structure, with a cutoff of 450 eV, real-space projectors, Gaussian smearing of 0.05 eV, the Γ point, and the Coulomb kernel cut off across the vacuum. The PAW files are O, Si_GW, H and C. Each energy is the difference of two self-consistent total energies, with and without the hole (ΔSCF). The hole is spherical and has no spin, and the rest of the core is frozen. The runs have no spin. The electron leaves the slab. Our own classical correction turns the thin slab, with a hole in every cell, into a thick solid with one hole. It treats the hole as a charge in a layered dielectric (after Komsa and Pasquarello, Phys. Rev. Lett. 110, 095505, 2013), whose permittivity is the slab's own answer to a field in r²SCAN. With a hole the bands' fillings are held, with few or no empty bands, so VASP's warnings of too few bands and of their order are expected. The energy is minimised until a step gains under 3 meV, or for at most 16 steps (twice, if those still gain over 30), in PBEsol from the ground state's orbitals, and then in each other functional from the last one's. That aims at the state which grows out of the ground state, though where the hole pulls an empty level down, electrons can drift into it. Charges are Bader's, from critic2, and count the hole's own. They're only a rough guide to a shift, since a hole makes its atom's basin swell, and the border between two atoms of one element moves easily. So a species' gain of Bader electrons overstates what the hole draws from the slab, most of all where its atom is bonded to the surface. A bond here is a distance within about 0.4 Å of the sum of two covalent radii.", "scale": "The calculation gives only differences, so each functional is made to match one measured line of each element, which no shift depends on: O 1s at 539.9 eV in H2O gas (as given by Ozaki et al., 2016); C 1s at 290.84 eV in CH4 gas (as given by Wang and Chong, 2025); Si 2p3/2 at 107.1 eV in SiH4 gas (our estimate from the 107.3 eV that Ozaki et al., 2016 give for Si 2p, which we take for the doublet's centre).", "known_errors": "Our lab check was on OH, water and small molecules on oxides, half of them on TiO₂. r²SCAN missed 14 measured shifts between two lines of one element in one sample by 0.30 eV on average, or 11% of their mean size (HSE06 by 0.31 eV and PBEsol by 0.29 eV), and by 1.1 at most, and had the right sign in 14 of the 14 of 0.2 eV or more. It missed 4 distances between lines of unlike elements by 0.34 eV on average, or 0.16% (HSE06 by 0.26 eV and PBEsol by 0.53 eV), and by 0.5 at most. That met our own marks. It had no case like this one, with such a species on this sort of substrate, so these values' errors may be larger. On the molecules by which we chose the PAW files, r²SCAN's shifts differed on average from those of all-electron PySCF, whose whole core relaxes, by 0.03 eV for O (2%; 8 molecules; 0.05 eV in the final-state part alone), 0.05 eV for C (1%; 10 molecules; 0.03 eV in the final-state part alone) and 0.18 eV for Si (7%; 6 molecules; 0.11 eV in the final-state part alone). In tests on a few insulators and semiconductors, a line moved by 0.03 eV on average and 0.16 at most with the holes twice as far apart, at the same coverage (21 holes, in PBEsol); by 0.03 eV on average and 0.10 at most with a thicker slab (9 holes, in PBEsol); by 0.01 eV on average and 0.08 at most with a finer k-mesh (15 holes, in PBEsol); by 0.03 eV on average and 0.13 at most with a cutoff of 600 eV and exact projectors (9 holes, in r²SCAN). Between our thin slabs of one compound, the distance of the substrate's own lines from each other varies by up to about 0.4 eV (0.7 in SrTiO₃). No shift of a surface species from a free molecule was checked against measurements, and such a one also has the error of the face's vacuum level. The lines are for this coverage, and include the field of the species in the other cells. In three PBEsol tests outside metals, a quarter of the coverage moved a line by 0.14 to 0.37 eV, or 14 to 27% of the species' change to the vacuum level. A line also depends on its structure: bonds 0.02 Å shorter moved one molecule's Hf 4f by 0.22 eV.", "substrate": {"about": "Its own lines are of a hole on one atom near the clean slab's middle, which is only 3 Å under its outermost atoms, moved by their initial-state shifts to the mean of that element's atoms there.", "binding_energy_eV": {"Si 2p3/2": {"r²SCAN": 108.38, "HSE06": 108.35, "PBEsol": 108.14}, "O 1s": {"r²SCAN": 537.73, "HSE06": 537.63, "PBEsol": 537.71}}, "electronic_permittivity_in_the_slab's_middle_in_r²SCAN": 2.2, "change_of_the_vacuum_level_from_the_clean_face's_in_r²SCAN_eV": -0.19}, "lines": [{"line": "O 1s", "atom": "O1", "which_is": "O in C2H5O2, bonded to C, and to Si of the surface", "atoms_like_it_with_itself": 1, "bond_lengths_ang": {"C": [1.43], "surface Si": [1.62]}, "height_over_the_clean_face's_outermost_heavy_atom_ang": 0.9, "binding_energy_eV": {"r²SCAN": 537.59, "HSE06": 537.56, "PBEsol": 537.62}, "shifts": [{"from": "the substrate's own line", "eV": {"r²SCAN": -0.14, "HSE06": -0.07, "PBEsol": -0.08}, "initial-state_part_in_r²SCAN_eV": -0.11, "final-state_part_in_r²SCAN_eV": -0.03}, {"from": "free AcOH's O bonded to C", "eV": {"HSE06": -0.64, "PBEsol": -0.64}, "initial-state_part_in_r²SCAN_eV": 0.56, "final-state_part_in_r²SCAN_eV": -1.15}], "in_r²SCAN": {"bader_charge_without_and_with_the_hole_e": [-1.4, -0.79], "species'_gain_of_bader_electrons_with_the_hole": 0.16, "correction_for_the_hole's_images_already_included_eV": 2.04}}, {"line": "C 1s", "atom": "C2", "which_is": "C in C2H5O2, bonded to H, 2 O and C", "atoms_like_it_with_itself": 1, "bond_lengths_ang": {"H": [1.09], "O": [1.4, 1.43], "C": [1.51]}, "height_over_the_clean_face's_outermost_heavy_atom_ang": 2.1, "binding_energy_eV": {"r²SCAN": 293.56, "HSE06": 293.63, "PBEsol": 293.49}, "shifts": [{"from": "free AcOH's C bonded to 2 O and C", "eV": {"r²SCAN": -1.69, "HSE06": -1.84, "PBEsol": -1.68}, "initial-state_part_in_r²SCAN_eV": -0.42, "final-state_part_in_r²SCAN_eV": -1.27}], "in_r²SCAN": {"bader_charge_without_and_with_the_hole_e": [1.08, -0.04], "species'_gain_of_bader_electrons_with_the_hole": 0.11, "correction_for_the_hole's_images_already_included_eV": 2.14}}, {"line": "O 1s", "atom": "O3", "which_is": "O in C2H5O2, bonded to H and C", "atoms_like_it_with_itself": 1, "bond_lengths_ang": {"H": [0.97], "C": [1.4]}, "hydrogen_bonds": ["donated to O, 2.25 Å from the H"], "height_over_the_clean_face's_outermost_heavy_atom_ang": 1.8, "binding_energy_eV": {"r²SCAN": 538.39, "HSE06": 538.36, "PBEsol": 538.36}, "shifts": [{"from": "the substrate's own line", "eV": {"r²SCAN": 0.66, "HSE06": 0.73, "PBEsol": 0.65}, "initial-state_part_in_r²SCAN_eV": 0.17, "final-state_part_in_r²SCAN_eV": 0.49}, {"from": "free AcOH's O bonded to H and C", "eV": {"r²SCAN": -1.75, "HSE06": -1.79, "PBEsol": -1.78}, "initial-state_part_in_r²SCAN_eV": -0.78, "final-state_part_in_r²SCAN_eV": -0.97}], "in_r²SCAN": {"bader_charge_without_and_with_the_hole_e": [-1.21, -0.73], "species'_gain_of_bader_electrons_with_the_hole": 0.1, "correction_for_the_hole's_images_already_included_eV": 2.11}}, {"line": "C 1s", "atom": "C4", "which_is": "C in C2H5O2, bonded to 3 H and C", "atoms_like_it_with_itself": 1, "bond_lengths_ang": {"H": [1.09, 1.09, 1.09], "C": [1.51]}, "height_over_the_clean_face's_outermost_heavy_atom_ang": 2.9, "binding_energy_eV": {"r²SCAN": 290.5, "HSE06": 290.51, "PBEsol": 290.48}, "shifts": [{"from": "free AcOH's C bonded to 3 H and C", "eV": {"r²SCAN": -1.07, "HSE06": -1.1, "PBEsol": -1.09}, "initial-state_part_in_r²SCAN_eV": -0.25, "final-state_part_in_r²SCAN_eV": -0.82}], "in_r²SCAN": {"bader_charge_without_and_with_the_hole_e": [-0.04, -1.1], "species'_gain_of_bader_electrons_with_the_hole": 0.08, "correction_for_the_hole's_images_already_included_eV": 2.22}}, {"line": "Si 2p3/2", "atom": "Si5", "which_is": "surface Si bonded to 3 O, and to O of the species", "atoms_like_it_with_itself": 1, "bond_lengths_ang": {"O": [1.61, 1.62, 1.62], "species O": [1.62]}, "height_over_the_clean_face's_outermost_heavy_atom_ang": -0.5, "binding_energy_eV": {"r²SCAN": 108.17, "HSE06": 108.17, "PBEsol": 107.94}, "shifts": [{"from": "the substrate's own line", "eV": {"r²SCAN": -0.2, "HSE06": -0.18, "PBEsol": -0.19}, "initial-state_part_in_r²SCAN_eV": -0.19, "final-state_part_in_r²SCAN_eV": -0.01}], "in_r²SCAN": {"bader_charge_without_and_with_the_hole_e": [3.23, 3.49], "correction_for_the_hole's_images_already_included_eV": 1.93}}], "agreement_of_the_functionals": {"shifts_whose_sign_they_agree_on": 6, "shifts_whose_sign_they_disagree_on": 0, "other_shifts_within_0.1_eV_of_zero_in_one_or_more": 1, "their_mean_span": "0.06 eV, or 7% of the shifts' mean size"}, "clean_face's_top_atoms'_binding_energies_in_r²SCAN_eV": ["Si bonded to H and 3 O, 0.0 Å deep: 108.00", "O bonded to 2 Si, 0.0 Å deep: 537.81", "Si bonded to 4 O, 1.0 Å deep: 108.40", "Si bonded to H and 3 O, 0.5 Å deep: 108.01", "O bonded to 2 Si, 0.4 Å deep: 537.79", "O bonded to 2 Si, 1.5 Å deep: 537.73", "Si bonded to 4 O, 1.5 Å deep: 108.37"], "structure": {"about": "In Å, with z along the outward normal. The atoms with lines are numbered, and the rest of the species and the slab's nearest atoms follow.", "cell_ang": [[12.857, 0.0, 0.0], [-2.052, 12.692, 0.0], [0.0, 0.0, 21.0]], "atoms": ["O1 0.00 0.00 0.00", "C2 -0.52 -0.65 1.17", "O3 -1.25 -1.79 0.83", "C4 -1.33 0.36 1.94", "Si5 0.05 -0.67 -1.47", "H 0.34 -1.01 1.74", "H -2.18 0.69 1.33", "H -0.72 1.24 2.17", "H -1.70 -0.08 2.86", "H -2.14 -1.54 0.55", "O 0.74 0.42 -2.45", "O -1.42 -1.03 -2.05", "O 0.94 -2.02 -1.51", "O -3.79 -1.18 -0.93", "Si -2.89 -0.38 -2.02", "O -2.76 1.16 -1.55", "Si 0.83 -3.56 -1.97", "Si 1.43 1.88 -2.45", "H -3.62 3.02 -0.08", "H 0.01 3.71 0.41", "O -0.11 -4.39 -0.96", "H -5.35 -2.59 0.41", "Si -5.15 -2.09 -0.96", "O -2.74 -4.41 -1.40", "O 2.66 1.95 -1.41"]}, "run_times": ["the ground state of a slab in VASP, in PBEsol and then r²SCAN and then HSE06, with its answer to a field (112 atoms): 1,065 s on 16 vCPUs (Intel Xeon).", "a core hole of a slab in VASP, in PBEsol and then r²SCAN and then HSE06, 5 runs (112 atoms): 588 to 900 s each on 16 vCPUs (AMD EPYC, Intel Xeon)."]}